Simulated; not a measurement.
{"formula": "BiOBr", "space_group": "P4/nmm", "property": "Seebeck coefficient against doping and temperature", "of": {"carriers": "holes"}, "method": {"name": "Boltzmann equation at a constant relaxation time, on HSE06's bands with spin–orbit coupling, as our own script fitted them to its levels and r²SCAN's", "program": "The DFT code and BoltzTraP2 26.3.1", "known_error": "In our only tests with gaps over 1 eV in r²SCAN, on three oxides and TiCoSb, whose gaps reach 2.2 eV, it fell short of all 14 measured coefficients, typically by a third. Our checks add no k-points between the lines that a note describes, so a value can occasionally be off by several times what they show, above all where many bands cross near an edge, as in a supercell."}, "notes": ["Each mass is that of one parabolic band with as many holes and the same conductivity or Seebeck coefficient.", "The values without an axis are for grains of all orientations side by side.", "While one sign of carrier conducts, the coefficient depends on how the relaxation time changes with energy, and not on its length. The second set of values has scattering in proportion to the density of states, which in doped crystals missed measurements by more, nearly always falling short, and sometimes had the wrong sign.", "Doping only moves the Fermi level in the static crystal's bands, which is crude at 10²¹ per cm³. Phonon drag and polarons are left out, and whether the crystal can be so doped or so heated isn't calculated.", "The remaining notes are on the crystal's structure and ground state.", "Without spin–orbit coupling, a wide gap in r²SCAN+rVV10 of an oxide of Bi is typically within about 10% of the measured edge of absorption.", "With spin–orbit coupling a gap in r²SCAN+rVV10 is usually too narrow, so it needn't be nearer the real one than the gap without."], "caution": "Some of these results are doubtful; see the notes after them.", "structure": {"origin_choice": 2, "cell": {"a": 3.919, "c": 8.161}, "sites": [["Bi", "2c", 0.25, 0.25, 0.1525], ["O", "2a", 0.75, 0.25, 0], ["Br", "2c", 0.25, 0.25, 0.6576]], "relaxed_in": "r²SCAN+rVV10", "starting_structure": "a measured one from the Crystallography Open Database"}, "values": {"net_doping_per_cm3": [1e+18, 1e+19, 1e+20, 1e+21], "seebeck_coefficient_microvolt_per_K": {"300 K": [653, 456, 265, 118], "600 K": [765, 567, 370, 187], "900 K": [817, 618, 421, 228]}, "seebeck_coefficient_with_scattering_by_density_of_states_microvolt_per_K": {"300 K": [577, 380, 188, 47], "600 K": [688, 490, 295, 126], "900 K": [757, 559, 362, 180]}, "seebeck_coefficient_by_axis_microvolt_per_K": {"a": {"300 K": [655, 458, 267, 120], "600 K": [765, 567, 371, 186], "900 K": [815, 617, 419, 226]}, "c": {"300 K": [630, 433, 241, 99], "600 K": [758, 560, 364, 194], "900 K": [841, 642, 446, 262]}}, "conductivity_over_relaxation_time_1e18_per_ohm_m_s": {"300 K": [0.024, 0.24, 2.4, 19], "600 K": [0.019, 0.19, 1.8, 17], "900 K": [0.016, 0.16, 1.6, 15]}, "conductivity_over_relaxation_time_by_axis_1e18_per_ohm_m_s": {"a": {"300 K": [0.034, 0.33, 3.3, 27], "600 K": [0.026, 0.26, 2.6, 23], "900 K": [0.022, 0.22, 2.2, 20]}, "c": {"300 K": [0.006, 0.06, 0.57, 3.7], "600 K": [0.0039, 0.039, 0.38, 3.3], "900 K": [0.0034, 0.034, 0.34, 3.3]}}, "fermi_level_below_the_valence_band_top_eV": {"300 K": [-0.13, -0.07, -0.01, 0.08], "600 K": [-0.33, -0.21, -0.09, 0.05], "900 K": [-0.55, -0.37, -0.19, 0.0]}, "conductivity_mass_in_electron_masses": {"300 K": [1.2, 1.2, 1.2, 1.5], "600 K": [1.5, 1.5, 1.5, 1.7], "900 K": [1.8, 1.8, 1.8, 1.9]}, "seebeck_mass_in_electron_masses": {"300 K": [3.4, 3.5, 3.6, 4.4], "600 K": [4.1, 4.1, 4.1, 4.3], "900 K": [4.1, 4.1, 4.1, 4.1]}, "highest_power_factor_over_relaxation_time_1e10_W_per_m_K2_s": {"300 K": 27, "600 K": 58, "900 K": 77}, "doping_at_that_power_factor_per_cm3": {"300 K": 1e+21, "600 K": 1e+21, "900 K": 1e+21}, "seebeck_coefficient_at_that_power_factor_microvolt_per_K": {"300 K": 118, "600 K": 187, "900 K": 228}, "gap_of_these_bands_eV": 2.69}, "ground_state": {"method": "r²SCAN+rVV10", "program": "dft", "energy_above_hull_meV_per_atom": 0, "magnetic_order": "none"}, "notes_on_the_results": {"notes": ["The bands are r²SCAN's, corrected by a fit to HSE06's own levels at 46 k-points. Near the edges the fit misses a point that is left out of it by about 2 meV, on average.", "The bands have a gap of 2.69 eV, against a gap of 2.21 eV in r²SCAN with spin–orbit coupling.", "Within 0.3 eV of their top, the valence bands have maxima at a point near k = (0.4, 0, 0.5) (4 valleys) and at Z (one valley, 0.20 eV lower). Here k is in the reciprocal axes of the conventional cell. Valleys with a barrier of under 15 meV between them count as one. Where two bands cross, the interpolation can make the crossing look like a valley.", "The sums count the calculated bands' states within 1.2 eV of the band edges, with BoltzTraP2's limit on the Fermi function's argument (fd._FD_XMAX) set to 60. For the second set, our script finds the mean squared velocity at each energy in bins of 0.005 meV, on up to eight randomly shifted k-meshes.", "BoltzTraP2 interpolated the bands from 561 k-points that symmetry leaves distinct, and misses further points near the edges by about 1 meV. The crystal's lattice planes lie up to 8.2 Å apart, so each k-point near a band edge was put on a line of 12 across the zone, at right angles to those planes. As a check, the sums were repeated with lines of half as many, and with a Fourier series that is smoother from one line to the next, each time with other random shifts. That changes the given tables of Seebeck coefficients and conductivities by 1% or less, with a coefficient's size taken as at least 86 μV/K and at most 500.", "The highest power factor is sought among the dopings of 10¹⁷ to 10²¹ per cm³ that give the coefficient the carriers' own sign, and leave the Fermi level within 0.5 eV of the gap. At 300, 600 and 900 K it is still rising at one of those limits."]}, "run_times": {"this_property": ["r²SCAN single point, 2 runs (6 atoms): 3 s (64 k-points) and 5 s (294 k-points) on 4 vCPUs (AMD EPYC).", "r²SCAN single point with band energies, 2 runs (6 atoms, 64 k-points): 4 s (bands at 17 k-points) and 6 s (bands at 71 k-points) on 4 vCPUs (AMD EPYC).", "r²SCAN+SOC single point with band energies, 2 runs (6 atoms, 64 k-points): 10 s (bands at 12 k-points) and 14 s (bands at 40 k-points) on 4 vCPUs (AMD EPYC).", "r²SCAN+SOC single point with band energies, 3 runs (6 atoms, 64 k-points): from 8 s (bands at 71 k-points) to 15 s (bands at 141 k-points) on 16 vCPUs (AMD EPYC), summing to 32 s.", "Gaussian-process model of a hybrid's correction to the bands, 3 runs: 1 s each on 4 vCPUs, summing to 3 s.", "HSE06+SOC single point with band energies, 2 runs (6 atoms, 75 k-points, light settings): 45 s (bands at 15 k-points) and 53 s (bands at 19 k-points) on 16 vCPUs (AMD EPYC).", "r²SCAN+SOC single point with band energies, 2 runs (6 atoms, 64 k-points, bands at 151 k-points): 9 to 12 s each on 16 vCPUs (Intel Xeon).", "BoltzTraP2, band interpolation and Boltzmann transport, 3 runs (6 atoms, 7 bands): from 17 s to 21 s (both of those: 561 irreducible k-points) on 4 vCPUs (AMD EPYC), summing to 56 s.", "BoltzTraP2, band interpolation and search for valleys (6 atoms, 7 bands, 265 irreducible k-points): 5 s on 4 vCPUs (AMD EPYC).", "Together these used 47 vCPU-minutes."]}}